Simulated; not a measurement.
{"formula": "MgGeF6", "space_group": "R-3", "property": "refractive index and optical absorption", "method": {"name": "r²SCAN by independent particles, moved to HSE06's gap, without excitons, local fields, phonons or spin–orbit coupling", "program": "dft", "known_error": "In our tests on 54 crystals with direct gaps over 1.2 eV, it missed the refractive index measured below the gap by 3% on average, while Abbe numbers were about a quarter too high, and absorption near the edge was often only half the measured."}, "notes": ["The onsets rest on HSE06's gap, which is too narrow in such halides, and leave out excitons, which lower a real edge and so take back part of that error. In our tests on five, that gap lay from 1.5 eV under the measured edge of absorption to 0.3 above it.", "The remaining notes are on the crystal's structure and ground state.", "The gap of a halide in r²SCAN is typically 25 to 35% too narrow, by our tests."], "values": {"refractive_index_at_long_wavelengths": 1.4, "electronic_permittivity": 1.96, "refractive_index_at_589_nm": 1.4, "birefringence_at_long_wavelengths": 0.001, "birefringence_at_589_nm": 0.001, "abbe_number": 120, "onset_of_direct_absorption_at_1_per_μm_eV": 9.09, "onset_above_band_gap_eV": 0.35, "onset_of_direct_absorption_at_10_per_μm_eV": 9.39, "direct_absorption_at_589_nm_per_μm": 0, "efficiency_of_an_ideal_solar_cell_0.5_μm_thick_by_direct_absorption_percent": 0.0}, "structure": {"cell": {"a": 5.01, "c": 13.119}, "sites": [["Mg", "3a", 0, 0, 0], ["Ge", "3b", 0, 0, 0.5], ["F", "18f", 0.0183, 0.4027, 0.2458]], "relaxed_in": "r²SCAN", "starting_structure": "a calculated one, made by putting other elements into a structure from the Materials Project or the Crystallography Open Database and relaxing it with the learned potential PET-OMat"}, "ground_state": {"method": "r²SCAN", "program": "dft", "energy_above_hull_meV_per_atom": 0, "magnetic_order": "none"}, "notes_on_the_results": {"notes": ["Every transition is moved up by 1.53 eV, which makes the least direct gap 8.73 eV, as in HSE06. That is also its band gap.", "The transition across r²SCAN's least direct gap, at Γ, is forbidden or nearly so: its Kane energy 2|p|²/m is under 0.01 eV. The first transition at that point whose mean Kane energy is 1 eV or more lies 0.36 eV higher.", "Direct absorption that is under 1 per μm, but can still matter in a thick piece, begins at the least direct gap of 8.73 eV.", "Up to 16 eV, the mean ε₂, smoothed, has peaks of 1.2 at 10.8 eV and 2.8 at 14.1 eV."]}, "run_times": {"this_property": ["HSE06 single point (8 atoms, 4×4×4 k-mesh): 6 s on 16 vCPUs (AMD EPYC).", "r²SCAN single point with independent-particle optics, 2 runs (8 atoms, 6×6×6 k-mesh): 7 s (1 k-point for the optics, 18 empty bands) and 2.4 min (26 empty bands) on 4 vCPUs (AMD EPYC).", "Together these used 12 vCPU-minutes."]}}